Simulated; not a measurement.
{"formula": "NaBaFeH6", "space_group": "F-43m", "property": "relaxed structure and formation energy", "method": {"name": "r²SCAN", "program": "dft", "known_error": "On compounds other than oxides and halides in our tests, it missed measured formation enthalpies by 0.06 eV per atom and volumes by 1.6% on average. Its competing phases and elements may have used any of our builds. Put on one zero, their energies agreed within 0.13 meV per atom in nine of ten, but about one magnetic run in fifty ended in another state."}, "notes": ["A learned potential took the relaxation's first steps, and DFT finished it. No distortion of lower symmetry was looked for, except any that an order of spins or orbitals brings, so the crystal may be unstable against one.", "The hull is built from a list of measured and predicted phases of these elements, in the same method. Most of those were relaxed by a learned potential and then loosely by DFT, which in a few left the potential's cell as it was.", "In our tests the cohesive energies of 22 transition metals missed by 0.4 eV per atom on average, and a compound carries its elements' errors in proportion.", "The formation energy leaves out zero-point energy, which matters with so much hydrogen.", "Our list of phases has no other structure of this formula, so none was compared.", "r²SCAN can choose the wrong magnetic order, or give one to a crystal that really has none.", "r²SCAN puts the magnetic metals Cr, Fe and Co too low in energy beside many of their compounds, so this crystal's energy above the hull may be too high."], "caution": "Some of these results are doubtful; see the notes after them.", "values": {"formation_energy_eV_per_atom": -0.331, "energy_above_hull_meV_per_atom": 31, "cohesive_energy_eV_per_atom": 2.75, "band_gap_eV": 0.92, "gap_is_direct": false, "least_direct_gap_eV": 0.97, "density_g_per_cm3": 3.3, "volume_Å3_per_atom": 12.41, "magnetic_order": "ferromagnetic", "kind_of_order_is_decided_in_this_method": false, "net_moment_μB_per_formula_unit": 1.0, "dimensions_of_bonding": 3, "is_polar": false, "nearest_neighbours_Å": {"Fe–H": 1.59, "Ba–H": 2.72, "Na–H": 2.72}, "neighbours": {"Na": "12 H at 2.72 Å [distorted NaH₁₂ cuboctahedron]", "Ba": "12 H at 2.72 Å [distorted BaH₁₂ cuboctahedron]", "Fe": "6 H at 1.59 Å [FeH₆ octahedron]", "H": "1 Fe at 1.59 Å, 2 Na at 2.72 Å and 2 Ba at 2.72 Å"}, "shortest_distances_of_other_pairs_Å": {"Na–Fe": 3.31, "Ba–Fe": 3.31, "Na–Ba": 3.82}, "lowest_mixture_of_other_formulas": [{"formula": "Ba2FeH6", "space_group": "Fm-3m", "share_of_atoms": 0.5, "formation_energy_eV_per_atom": -0.543, "structure_is_by_analogy": true}, {"formula": "Na3FeH7", "space_group": "P4_2/mnm", "share_of_atoms": 0.407, "formation_energy_eV_per_atom": -0.223, "structure_is_from": "OQMD"}, {"formula": "H2", "share_of_atoms": 0.074}, {"formula": "Fe", "share_of_atoms": 0.018}], "energy_above_that_mixture_meV_per_atom": 31}, "structure": {"cell": {"a": 7.645}, "sites": [["Na", "4a", 0, 0, 0], ["Ba", "4b", 0.5, 0.5, 0.5], ["Fe", "4c", 0.25, 0.25, 0.25], ["H", "24g", 0.0414, 0.25, 0.25]], "relaxed_in": "r²SCAN", "before_relaxation": {"source": "a calculated one, made by putting other elements into a structure from the Materials Project or the Crystallography Open Database and relaxing it with the learned potential PET-OMat", "space_group": "F-43m", "cell": {"a": 7.708}, "sites": [["Na", "4a", 0, 0, 0], ["Ba", "4b", 0.5, 0.5, 0.5], ["Fe", "4c", 0.25, 0.25, 0.25], ["H", "24g", 0.0413, 0.25, 0.25]]}}, "notes_on_the_results": {"notes": ["Through its 12 H, Na shares faces with 6 Ba and 4 Fe, and corners with 12 Na. Through its 12 H, Ba shares faces with 6 Na and 4 Fe, and corners with 12 Ba. Through its 6 H, Fe shares faces with 4 Na and 4 Ba.", "The formation energy is relative to bcc Na, bcc Ba, ferromagnetic bcc Fe and H₂ molecules.", "The magnetic order is undecided, since the lowest states are too close to rank with confidence.", "The gap depends on the order: in r²SCAN and on the same k-points, another state, with opposed spins and no net moment, has a gap that is 0.17 eV wider.", "A distortion to a lower symmetry strains the crystal by up to 1.8% and shifts atoms by up to 0.03 Å, which is averaged out in the structure that is given.", "The band gap is indirect, from Γ to X. Both edges of the gap belong to the minority spin. The least direct gap within one spin lies at X.", "Without a U, the gap in r²SCAN of a compound with moments on an open d shell can be several times too narrow."]}, "run_times": {"relaxation_and_ground_state": ["r²SCAN single point, 8 runs (9 atoms, spin-polarised): from 6 s (7×7×7 k-mesh, light settings) to 27 s (9×9×9 k-mesh) on 4 vCPUs, summing to 2.0 min.", "r²SCAN single point, 4 runs (18 atoms, spin-polarised, light settings): from 6 s (256 k-points) to 10 s (216 k-points) on 16 vCPUs, summing to 32 s.", "r²SCAN relaxation (9 atoms, 7×7×7 k-mesh, spin-polarised, 4 steps): 60 s on 4 vCPUs (Intel Xeon).", "r²SCAN relaxation (18 atoms, 36 k-points, spin-polarised, 4 steps): 15 s on 16 vCPUs (Intel Xeon).", "r²SCAN single point, 2 runs (9 atoms, 7×7×7 k-mesh): 3 s (light settings) and 17 s (spin-polarised) on 4 vCPUs.", "r²SCAN single point, 3 runs (18 atoms, spin-polarised): from 5 s to 13 s (both of those: 245 k-points) on 16 vCPUs, summing to 23 s.", "r²SCAN single point with band energies (9 atoms, 7×7×7 k-mesh, bands at 108 k-points, spin-polarised): 9 s on 16 vCPUs (Intel Xeon).", "r²SCAN single point with band energies (9 atoms, 7×7×7 k-mesh, bands at 6 k-points, spin-polarised): 7 s on 4 vCPUs (AMD EPYC).", "Together these used 35 vCPU-minutes."]}}